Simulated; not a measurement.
{"title": "PH₂C(CH₃)₃(g) → PHC(CH₃)₃* + H*, at two atoms of one trimer (bare As and bare As) on GaAs(111)B-2×2", "sort": "dissociative adsorption", "process": "epitaxy on GaAs from the vapour, or its doping, pretreatment or contamination", "equation": "PH₂C(CH₃)₃(g) → PHC(CH₃)₃* + H*", "surface": "GaAs(111)B-2×2: one As trimer and one rest atom in each 2×2 unit. It is clean. The site is two atoms of one trimer (As and As), which are bare. In the equation, * marks a group on the surface.", "molecules": ["tert-butylphosphine"], "series": [{"series": "dissociative adsorption, as the face changes (reaction: PH₂C(CH₃)₃(g) → PHC(CH₃)₃* + H*; crystal: GaAs; cover of the other sites: none)", "what_changes": "the face", "here": "(111)B-2×2, at two atoms of one trimer (bare As and bare As)"}, {"series": "dissociative adsorption, as the reaction changes (crystal: GaAs; face: (111)B-2×2; cover of the other sites: none; at two atoms of one trimer (bare As and bare As))", "what_changes": "the reaction", "here": "PH₂C(CH₃)₃(g) → PHC(CH₃)₃* + H*"}, {"series": "dissociative adsorption, as the crystal changes (reaction: PH₂C(CH₃)₃(g) → PHC(CH₃)₃* + H*; face: (111)B-2×2; cover of the other sites: none; at two atoms of one trimer (bare As and bare As))", "what_changes": "the crystal", "here": "GaAs"}], "method": {"slab": "The slab has 6 atomic layers, and was built at the bulk's r²SCAN+rVV10 lattice constants. Its lowest two layers are held, as is the underside's ending of H on three dangling bonds in four and AsH₃ on the fourth. The top's reconstruction and cover were chosen, and weren't tested against others. For this record DFT relaxed all but the 45 held atoms of the slab's 102 (Ga₃₆As₄₈H₁₈), in a periodic cell of 13.83 by 13.83 Å at 60° (1.66 nm²) that is 30 Å high.", "dft": "Plane-wave PAW DFT in our DFT code, with a cutoff of 510 eV (around which the plane waves fade out), a 2×2 mesh of k-points shifted from Γ by 0.5 and 0.5 of a step, Gaussian smearing of 0.02 eV and a dipole correction. Each gas is one molecule in a box, at the same cutoff. Structures were converged on r²SCAN+rVV10's own forces, to 0.03 eV/Å unless a doubt says otherwise, by our optimiser, in which a learned potential only chooses the next point. Each energy is then a single point with a search for lower electronic states, magnetic ones included. The values in HSE06-D3(BJ), rev-vdW-DF2, RPBE and ωB97M-V are such single points on r²SCAN+rVV10's structures, and not those methods' own minima or saddles. RPBE has no dispersion term, so can put a state that dispersion binds, as it does a large adsorbed molecule, far too high.", "search": "Paths were searched with the potential PET-MAD (PET-MAD-S 1.6, learned from r²SCAN without spin), with D3(BJ) added. From 2 choices of reacting atoms it relaxed 112 poses with the bonds half made, tried to climb from 16 of them to saddles, and drove the bonds from 10 other starts, and found 6 paths, repeats included. 3 of the lowest paths were then tried in DFT. The record gives one that runs downhill from the gas if there is one, and otherwise the lowest, preferring those without side reactions. Each saddle has a negative curvature in DFT, and was followed down on both sides. A lower path, or another reaction altogether, may exist. Any barrier between the gas and the path's start wasn't searched for in DFT.", "zero_point_terms": "They are harmonic, from the vibrations of 9 atoms at and around the reacting bonds, with all the others held. Each is for r²SCAN+rVV10's own states, and needn't suit a method whose value is between others. None is given for a value whose free molecule isn't wholly among those atoms.", "warnings": "The optimiser's points go through the program's interface for dynamics, which can warn of a trajectory's energy whenever the search jumps to an unrelated structure. A real change of electronic state at a given structure shows against its single point, and is then listed as a doubt."}, "known_errors": ["This sort of step missed our check against measurements. Against 3 measured activation energies of hydrides' and HCl's sticking on Si(001) and Ge(001), with zero-point terms added and the lowest of our mechanisms for each, r²SCAN+rVV10 was off by 0.33 eV on average (98% of their mean size), and too low in each. On the same structures the error was 0.26 eV (77%) in HSE06-D3(BJ), 0.21 eV (62%) in rev-vdW-DF2, 0.19 eV (57%) in RPBE. An apparent activation energy of sticking is only a rough measure of the saddle's energy from the gas.", "In 94 random steps of this kind, a second search with two to four times the tries found a path more than 0.1 eV lower, or one with no barrier, in 6, where barriers averaged 1.0 eV. Six slower ones hadn't ended, and neither search can find a mechanism that wasn't among its routes.", "On our structures, mostly of non-metals, VASP's single points repeated 133 of r²SCAN+rVV10's barriers to 0.008 eV on average (1% of their mean size), and 159 reaction energies to 0.012 eV (1%). A finer k-mesh moved such values by under 0.01 eV on average (under 1%), and by 0.17 eV at most.", "Energies are electronic ones, extrapolated to no smearing, with no zero-point, thermal or entropy terms and no spin–orbit coupling. They hold for this slab and coverage, and the slab's size wasn't varied for this case."], "reacting_bonds": {"site_and_mechanism": "PHC(CH₃)₃ goes to a surface As atom and H to the other", "bonds_to_form": ["P103–As98", "H117–As97"], "bonds_to_break": ["P103–H117"], "bonds_free_to_break_or_stay": ["As97–As98"]}, "outcome": "One saddle was found on the path.", "values": [{"quantity": "barrier", "definition": "The energy of the saddle less that of the adsorbed complex. The path itself starts 0.08 eV above the latter, and no barrier between those two was calculated.", "eV": {"r²SCAN+rVV10": 2.27, "HSE06-D3(BJ)": 2.43, "rev-vdW-DF2": 2.11, "RPBE": 2.06, "ωB97M-V": 2.88}, "agreement": "The slab's 4 methods with dispersion span 0.77 eV, or 34% of r²SCAN+rVV10's value.", "zero_point_term_to_add_eV": {"r²SCAN+rVV10": -0.1}}, {"quantity": "saddle's energy from the gas", "definition": "The energy of the saddle less that of the reactants apart. It's negative where the saddle lies below the gas's level.", "eV": {"r²SCAN+rVV10": 1.85, "HSE06-D3(BJ)": 1.8, "rev-vdW-DF2": 1.7, "RPBE": 2.34, "ωB97M-V": 2.36}, "agreement": "The slab's 4 methods with dispersion agree on the sign, and span 0.66 eV, or 36% of r²SCAN+rVV10's value. RPBE, without dispersion, has the same sign as r²SCAN+rVV10."}, {"quantity": "reverse barrier", "definition": "The energy of the saddle less that of the path's end.", "eV": {"r²SCAN+rVV10": 1.88, "HSE06-D3(BJ)": 2.05, "rev-vdW-DF2": 1.65, "RPBE": 1.35, "ωB97M-V": 2.43}, "agreement": "The slab's 4 methods with dispersion span 0.78 eV, or 41% of r²SCAN+rVV10's value.", "zero_point_term_to_add_eV": {"r²SCAN+rVV10": -0.07}}, {"quantity": "largest rise", "definition": "Each method's own largest rise from one state to a later one, between the reactants and the products, among the states that it calculated. In r²SCAN+rVV10 it's from the adsorbed complex to the saddle.", "eV": {"r²SCAN+rVV10": 2.27, "HSE06-D3(BJ)": 2.43, "rev-vdW-DF2": 2.11, "RPBE": 2.34, "ωB97M-V": 2.88}, "agreement": "The slab's 4 methods with dispersion span 0.77 eV, or 34% of r²SCAN+rVV10's value.", "zero_point_term_to_add_eV": {"r²SCAN+rVV10": -0.1}}, {"quantity": "adsorption energy", "definition": "The energy of the adsorbed complex less that of the reactants apart. It's negative where the gas binds, before it reacts. Only places near the reacting sites were searched.", "eV": {"r²SCAN+rVV10": -0.42, "HSE06-D3(BJ)": -0.62, "rev-vdW-DF2": -0.41, "RPBE": 0.28, "ωB97M-V": -0.52}, "agreement": "The slab's 4 methods with dispersion agree on the sign, and span 0.21 eV, or 50% of r²SCAN+rVV10's value. RPBE, without dispersion, has the opposite sign to r²SCAN+rVV10."}, {"quantity": "reaction energy", "definition": "The energy of the path's end less that of the reactants apart. It's negative where the step releases energy. The product is the minimum in which this path ends, and may not be the lowest.", "eV": {"r²SCAN+rVV10": -0.02, "HSE06-D3(BJ)": -0.25, "rev-vdW-DF2": 0.05, "RPBE": 0.99, "ωB97M-V": -0.07}, "agreement": "The slab's 4 methods with dispersion disagree on the sign, and span 0.30 eV."}, {"quantity": "reaction energy to the lowest product found", "definition": "The same equation's energy, to the lowest product of a separate search over sites and conformers, which a learned potential proposed and DFT relaxed. No path to that product was calculated. This case's series take this value. Its route or site, before it relaxed: PHC(CH₃)₃ goes to a surface As atom and H to the other. In it As97 is bonded to P103, As4 and As99; As98 is bonded to H117, As6 and As99; P103 is bonded to H118, C104 and As97; H117 is bonded to As98.", "eV": {"r²SCAN+rVV10": -0.26, "HSE06-D3(BJ)": -0.54, "rev-vdW-DF2": -0.19, "RPBE": 0.78, "ωB97M-V": -0.35}, "agreement": "The slab's 4 methods with dispersion agree on the sign, and span 0.35 eV, or 135% of r²SCAN+rVV10's value. RPBE, without dispersion, has the opposite sign to r²SCAN+rVV10."}], "rate_constants": {"about": "log₁₀ of rates in s⁻¹ over one saddle at one site, by harmonic transition-state theory. Each takes its method's energies, and r²SCAN+rVV10's quantum vibrations of the atoms that the zero-point terms cover, with those under 50 cm⁻¹ raised to that. The spread is that of the methods with dispersion. It isn't the whole error, since tunnelling, other paths, anharmonic motion and the other atoms' entropy are left out. None is given where a barrier is too low for the theory, or from a molecule that the method binds by under 3kT. They haven't been checked against measurements, and aren't rates of growth or etching.", "tables": [{"of": "From the adsorbed complex over the saddle. The molecule can desorb instead, so this doesn't rank gases by how readily they react.", "rates": [{"celsius": 400, "log10_per_second": {"r²SCAN+rVV10": -3.4, "HSE06-D3(BJ)": -4.6, "rev-vdW-DF2": -2.2, "RPBE": null, "ωB97M-V": -7.9}, "spread_in_decades": 5.7}, {"celsius": 550, "log10_per_second": {"r²SCAN+rVV10": -0.4, "HSE06-D3(BJ)": -1.3, "rev-vdW-DF2": 0.6, "RPBE": null, "ωB97M-V": -4.1}, "spread_in_decades": 4.7}, {"celsius": 700, "log10_per_second": {"r²SCAN+rVV10": 1.7, "HSE06-D3(BJ)": 0.9, "rev-vdW-DF2": 2.5, "RPBE": null, "ωB97M-V": -1.4}, "spread_in_decades": 3.9}]}, {"of": "Backwards from the path's end over the saddle.", "rates": [{"celsius": 400, "log10_per_second": {"r²SCAN+rVV10": -0.3, "HSE06-D3(BJ)": -1.6, "rev-vdW-DF2": 1.4, "RPBE": 3.6, "ωB97M-V": -4.4}, "spread_in_decades": 5.8}, {"celsius": 550, "log10_per_second": {"r²SCAN+rVV10": 2.2, "HSE06-D3(BJ)": 1.1, "rev-vdW-DF2": 3.6, "RPBE": 5.4, "ωB97M-V": -1.2}, "spread_in_decades": 4.8}, {"celsius": 700, "log10_per_second": {"r²SCAN+rVV10": 4.0, "HSE06-D3(BJ)": 3.0, "rev-vdW-DF2": 5.1, "RPBE": 6.7, "ωB97M-V": 1.1}, "spread_in_decades": 4.0}]}]}, "states": {"about": "All of these are r²SCAN+rVV10's, unless a key names another method. An atom's number is its place in the cell, and a bonded neighbour is any atom within about 1.3 times the sum of the covalent radii, which at a saddle can be a mere contact. Energies count from the surface before the step, with any arriving gas far away. An imaginary wavenumber is from DFT's curvature along a direction that the optimiser's model gave, so its size is a lower limit. Stiff vibrations are the harmonic ones above 1300 cm⁻¹, of the atoms around the reacting bonds alone. Bader's charges are left out where their basins were doubtful, and on a slab with covalent bonds between like atoms, where their signs can mislead. Löwdin's are on another scale, and are too positive by the electrons that their orbitals miss, as their mean shows. A slab's gap and edges are those of the whole thin slab at its k-points, surface states and underside included, so they aren't the material's own. Those points omit Γ, so they can overstate even the slab's gap, and serve only to compare states. Where a molecule has no bound empty level, its LUMO is a state of its box. The dipole is the whole cell's, and is positive where its positive end is on top.", "in_order": [{"state": "the surface before the step", "is": "a minimum", "lengths_Å": {"As97–As98": 2.48}, "bonded_neighbours_Å": {"As97": "As4 2.45, As98 2.48, As99 2.49", "As98": "As6 2.45, As99 2.48, As97 2.48"}, "loewdin_charges_e": {"As97": 0.08, "As98": 0.08, "mean of all atoms": 0.03}, "gap_eV": {"r²SCAN+rVV10": 1.77, "HSE06-D3(BJ)": 2.16}, "band_edges_from_the_vacuum_eV": {"r²SCAN+rVV10": {"highest_filled": -5.3, "lowest_empty": -3.53}, "HSE06-D3(BJ)": {"highest_filled": -5.48, "lowest_empty": -3.32}}, "dipole_e_Å": -1.54}, {"state": "the arriving gas", "is": "a molecule of PC₄H₁₁", "lengths_Å": {"P103–H117": 1.42}, "stiff_vibrations_per_cm": [2367, 2375], "bonded_neighbours_Å": {"P103": "H118 1.42, H117 1.42, C104 1.88", "H117": "P103 1.42"}, "loewdin_charges_e": {"P103": 0.2, "H117": 0.01, "mean of all atoms": 0.03}, "homo_lumo_gap_eV": {"r²SCAN+rVV10": 5.8, "HSE06-D3(BJ)": 6.06}}, {"state": "the adsorbed complex", "is": "a minimum off the path, the lowest that was found with the gas whole, which may lie at another site", "energy_eV": -0.42, "lengths_Å": {"P103–H117": 1.42, "P103–As102": 3.7, "P103–As97": 3.73}, "stiff_vibrations_per_cm": [2357, 2366], "bonded_neighbours_Å": {"As97": "As4 2.45, As98 2.48, As99 2.49", "As102": "As12 2.45, As101 2.48, As100 2.49", "P103": "H118 1.42, H117 1.42, C104 1.88", "H117": "P103 1.42"}, "loewdin_charges_e": {"As97": 0.09, "As102": 0.09, "P103": 0.22, "H117": 0.01, "mean of all atoms": 0.03}, "gap_eV": {"r²SCAN+rVV10": 1.76, "HSE06-D3(BJ)": 2.15}, "dipole_e_Å": -1.35}, {"state": "the path's start", "is": "a minimum", "energy_eV": -0.35, "lengths_Å": {"P103–As98": 4.41, "H117–As97": 3.06, "P103–H117": 1.42, "As97–As98": 2.49}}, {"state": "the saddle", "is": "a saddle", "energy_eV": 1.85, "lengths_Å": {"P103–As98": 2.67, "H117–As97": 1.56, "P103–H117": 2.41, "As97–As98": 2.55}, "angles_deg": {"H117–P103–As98": 76, "As97–As98–P103": 77, "P103–H117–As97": 109, "As98–As97–H117": 97}, "imaginary_wavenumber_per_cm": 460, "stiff_vibrations_per_cm": [1936, 2295], "bonded_neighbours_Å": {"As97": "H117 1.56, As99 2.50, As4 2.55, As98 2.55", "As98": "As99 2.49, As97 2.55, As6 2.59, P103 2.67", "P103": "H118 1.43, C104 1.88, As98 2.67", "H117": "As97 1.56"}, "loewdin_charges_e": {"As97": 0.21, "As98": 0.17, "P103": 0.15, "H117": 0.04, "mean of all atoms": 0.03}, "gap_eV": {"r²SCAN+rVV10": 1.3, "HSE06-D3(BJ)": 1.63}, "dipole_e_Å": -1.2}, {"state": "the path's end", "is": "a minimum", "energy_eV": -0.02, "lengths_Å": {"P103–As98": 2.32, "H117–As97": 1.53, "P103–H117": 4.94, "As97–As98": 3.73}, "stiff_vibrations_per_cm": [2112, 2352], "bonded_neighbours_Å": {"As97": "H117 1.53, As4 2.44, As99 2.50", "As98": "P103 2.32, As99 2.47, As6 2.55", "P103": "H118 1.42, C104 1.88, As98 2.32", "H117": "As97 1.53"}, "loewdin_charges_e": {"As97": 0.09, "As98": 0.09, "P103": 0.23, "H117": 0.03, "mean of all atoms": 0.03}, "gap_eV": {"r²SCAN+rVV10": 1.77, "HSE06-D3(BJ)": 2.15}, "dipole_e_Å": -1.31}]}, "structures": {"about": "Positions in Å of the reacting groups and the atoms that hold them, with the vacuum along +z. The slab is periodic in its plane, so two bonded atoms may be printed a cell apart. The minima and saddles are r²SCAN+rVV10's.", "the path's start": "As4 8.12 2.07 16.18; As6 11.44 4.00 16.19; As97 8.51 2.76 18.50; As98 10.65 4.01 18.51; As99 8.50 5.25 18.50; P103 10.51 1.92 22.39; C104 11.31 0.42 21.58; C105 11.92 -0.43 22.70; H106 12.43 -1.30 22.27; H107 12.65 0.14 23.28; H108 11.15 -0.80 23.39; C109 10.31 -0.42 20.78; H110 10.83 -1.27 20.32; H111 9.52 -0.81 21.42; H112 9.86 0.16 19.98; C113 12.42 0.93 20.66; H114 12.94 0.08 20.21; H115 12.01 1.53 19.84; H116 13.15 1.53 21.20; H117 9.79 2.37 21.25; H118 9.38 1.25 22.93", "the saddle": "As4 8.05 2.00 16.19; As6 11.49 4.04 16.25; As97 9.01 2.84 18.40; As98 10.83 4.60 18.69; As99 8.44 5.26 18.54; P103 10.14 4.04 21.21; C104 11.30 2.64 21.67; C105 11.37 2.65 23.21; H106 12.06 1.86 23.54; H107 11.73 3.60 23.59; H108 10.40 2.45 23.65; C109 10.82 1.27 21.19; H110 11.51 0.49 21.54; H111 9.83 1.03 21.57; H112 10.80 1.21 20.10; C113 12.69 2.92 21.10; H114 13.40 2.19 21.50; H115 12.71 2.82 20.01; H116 13.05 3.92 21.36; H117 8.61 2.73 19.89; H118 8.96 3.49 21.79", "the path's end": "As4 8.04 2.04 16.13; As6 11.50 4.01 16.37; As97 8.07 2.64 18.50; As98 10.84 5.13 18.56; As99 8.37 5.12 18.55; P103 10.83 4.08 20.63; C104 12.41 3.07 20.78; C105 12.53 2.71 22.27; H106 13.41 2.08 22.42; H107 12.63 3.60 22.89; H108 11.66 2.14 22.62; C109 12.31 1.80 19.95; H110 13.20 1.18 20.09; H111 11.44 1.20 20.22; H112 12.23 2.03 18.88; C113 13.60 3.92 20.36; H114 14.53 3.40 20.58; H115 13.58 4.11 19.28; H116 13.61 4.88 20.87; H117 6.55 2.77 18.55; H118 9.93 3.01 20.46"}, "run_times": ["relaxations with the learned potential PET-MAD and D3(BJ) (102 atoms): 36 s on 8 vCPUs (Intel Xeon).", "search for the step's paths with the learned potential PET-MAD and D3(BJ) (118 atoms): 2,470 s on 16 vCPUs (AMD EPYC).", "r²SCAN+rVV10 relaxation in our DFT code, with the learned potential PET-MAD choosing the steps, 7 runs (102 to 118 atoms): 98 to 698 s each on 16 vCPUs (AMD EPYC, Intel Xeon).", "r²SCAN+rVV10 single point in our DFT code, with a search for lower electronic states, 10 runs (102 to 118 atoms): 286 to 1,599 s each on 16 vCPUs (AMD EPYC, Intel Xeon, Intel Xeon 6975P-C, Intel Xeon Platinum 8259CL).", "r²SCAN+rVV10 relaxation of a molecule in our DFT code, with the learned potential PET-MAD choosing the steps (16 atoms): 19 s on 8 vCPUs (AMD EPYC).", "r²SCAN+rVV10 single point of a molecule in our DFT code, with a search for lower electronic states (16 atoms): 26 s on 8 vCPUs (AMD EPYC).", "r²SCAN+rVV10 search for saddles and their ends in our DFT code, with the learned potential PET-MAD choosing the steps (118 atoms): 12,681 s on 16 vCPUs (AMD EPYC).", "search for the lowest product with the learned potential PET-MAD and D3(BJ) (118 atoms): 383 s on 16 vCPUs (Intel Xeon).", "rev-vdW-DF2 single point in our DFT code, with a search for lower electronic states, 2 runs (102 to 118 atoms): 189 to 288 s each on 16 vCPUs (AMD EPYC, Intel Xeon).", "RPBE single point in our DFT code, with a search for lower electronic states, 2 runs (102 to 118 atoms): 148 to 229 s each on 16 vCPUs (AMD EPYC).", "HSE06-D3(BJ) single point in our DFT code, with a search for lower electronic states (118 atoms): 46 s on one H100.", "ωB97M-V single point in our DFT code, with a search for lower electronic states (118 atoms): 121 s on one H100.", "rev-vdW-DF2 single point of a molecule in our DFT code, with a search for lower electronic states (16 atoms): 16 s on 8 vCPUs (AMD EPYC).", "RPBE single point of a molecule in our DFT code, with a search for lower electronic states (16 atoms): 11 s on 8 vCPUs (AMD EPYC).", "HSE06-D3(BJ) single point of a molecule in our DFT code, with a search for lower electronic states (16 atoms): 23 s on 8 vCPUs (AMD EPYC).", "ωB97M-V single point of a molecule in our DFT code, with a search for lower electronic states (16 atoms): 53 s on 8 vCPUs (AMD EPYC).", "HSE06-D3(BJ) single point in our DFT code, with a search for lower electronic states (102 atoms): 1,326 s on 32 vCPUs (AMD EPYC).", "ωB97M-V single point in our DFT code, with a search for lower electronic states (102 atoms): 4,846 s on 32 vCPUs (Intel Xeon).", "rev-vdW-DF2 single points on 3 structures in our DFT code, with a search for lower electronic states (118 atoms): 722 s on 16 vCPUs (AMD EPYC).", "RPBE single points on 3 structures in our DFT code, with a search for lower electronic states (118 atoms): 1,622 s on 16 vCPUs (Intel Xeon Platinum 8259CL).", "HSE06-D3(BJ) single points on 3 structures in our DFT code, with a search for lower electronic states (118 atoms): 122 s on one H100.", "ωB97M-V single points on 3 structures in our DFT code, with a search for lower electronic states (118 atoms): 361 s on one H100.", "r²SCAN+rVV10 force constants by finite differences in our DFT code, 4 runs (102 to 118 atoms): 1,702 to 2,740 s each on 16 vCPUs (AMD EPYC, Intel Xeon).", "r²SCAN+rVV10 force constants by finite differences in our DFT code (16 atoms): 73 s on 8 vCPUs (AMD EPYC)."]}